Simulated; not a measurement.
{"series": "Ions by the loss of X from Ir(C4H6)X, in the gas", "what_changes": "the ligand X", "about": "These values are gathered from the members' own records, and the series may have further members that aren't given here. A pair of members is compared in the methods that have both. The methods disagree on it if two put it in opposite orders, each by more than any stated margin, and it's otherwise too close to tell if one is within that margin. Signs are counted likewise. A percentage is null where the mean size is within the margin. Agreement between methods doesn't show that they're right.", "quantities": [{"quantity": "the threshold at 0 K of dissociative attachment, with the electron on what is lost, in eV", "methods_and_checks": ["A threshold is the least energy that an electron has to bring for the parts at rest, with no barrier or resonance calculated, and a negative one means that the step gives out energy. Single points in PySCF, in a triple-zeta basis with diffuse functions (quadruple zeta for CCSD(T)), on ωB97X-D3(BJ) structures, with a shared spin–orbit shift and, unless the value is vertical, zero-point energy. A member may never have been made. Each ion has the lowest form that any start reached. Other isomers weren't searched for, and may lie lower. Thresholds of attachment aren't checked against measurements."], "members": [{"member": "e⁻ + IrCp(C4H6) → Ir(C4H6) + Cp⁻ (X = Cp)", "ωB97M-V": 3.76, "PBE0-D3(BJ)": 3.72, "r²SCAN-D4": 3.53, "B2GP-PLYP-D3(BJ)": 3.9}, {"member": "e⁻ + Ir(MeCp)(C4H6) → Ir(C4H6) + MeCp⁻ (X = MeCp, methylcyclopentadienyl)", "ωB97M-V": 3.94, "PBE0-D3(BJ)": 3.88, "r²SCAN-D4": 3.69, "B2GP-PLYP-D3(BJ)": 4.09}, {"member": "e⁻ + Ir(acac)(C4H6) → Ir(C4H6) + acac⁻ (X = acac, acetylacetonato)", "ωB97M-V": 2.48, "PBE0-D3(BJ)": 2.44, "r²SCAN-D4": 2.45, "B2GP-PLYP-D3(BJ)": 2.61}], "agreement": {"margin": 0.05, "all methods": {"on_each_member's_sign": {"agree": 3, "disagree": 0}, "on_each_pair's_order": {"agree": 3, "disagree": 0}}, "PBE0-D3(BJ) against ωB97M-V": {"on_each_member's_sign": {"agree": 3, "disagree": 0}, "on_each_pair's_order": {"agree": 3, "disagree": 0}, "mean_difference": -0.0467, "mean_absolute_difference_as_percent_of_the_mean_size": 1.4, "mean_absolute_difference_in_changes_between_members_as_percent_of_their_mean_size": 1.4}, "r²SCAN-D4 against ωB97M-V": {"on_each_member's_sign": {"agree": 3, "disagree": 0}, "on_each_pair's_order": {"agree": 3, "disagree": 0}, "mean_difference": -0.17, "mean_absolute_difference_as_percent_of_the_mean_size": 5.0, "mean_absolute_difference_in_changes_between_members_as_percent_of_their_mean_size": 15.1}, "B2GP-PLYP-D3(BJ) against ωB97M-V": {"on_each_member's_sign": {"agree": 3, "disagree": 0}, "on_each_pair's_order": {"agree": 3, "disagree": 0}, "mean_difference": 0.14, "mean_absolute_difference_as_percent_of_the_mean_size": 4.1, "mean_absolute_difference_in_changes_between_members_as_percent_of_their_mean_size": 1.4}}}, {"quantity": "the threshold at 0 K of dissociative ionisation, in eV", "methods_and_checks": ["A threshold is the least energy that an electron has to bring for the parts at rest, with no barrier or resonance calculated, and a negative one means that the step gives out energy. Single points in PySCF, in a triple-zeta basis with diffuse functions (quadruple zeta for CCSD(T)), on ωB97X-D3(BJ) structures, with a shared spin–orbit shift and, unless the value is vertical, zero-point energy. A member may never have been made. Each ion has the lowest form that any start reached. Other isomers weren't searched for, and may lie lower. The check that follows covers only the members that are marked as within it. On 16 measured thresholds of dissociative ionisation (of halomethanes, three hydrides and three carbonyls), ωB97M-V is off by a mean of 0.25 eV (2.1%), which passes the limit of 3% that was set beforehand, as do its trends."], "members": [{"member": "e⁻ + IrCp(C4H6) → Ir(C4H6)⁺ + Cp + 2 e⁻ (X = Cp)", "ωB97M-V": 11.74, "PBE0-D3(BJ)": 11.71, "r²SCAN-D4": 11.64, "B2GP-PLYP-D3(BJ)": 11.91}, {"member": "e⁻ + Ir(MeCp)(C4H6) → Ir(C4H6)⁺ + MeCp + 2 e⁻ (X = MeCp, methylcyclopentadienyl)", "ωB97M-V": 11.74, "PBE0-D3(BJ)": 11.69, "r²SCAN-D4": 11.61, "B2GP-PLYP-D3(BJ)": 11.92}, {"member": "e⁻ + Ir(acac)(C4H6) → Ir(C4H6)⁺ + acac + 2 e⁻ (X = acac, acetylacetonato)", "ωB97M-V": 11.38, "PBE0-D3(BJ)": 11.39, "r²SCAN-D4": 11.57, "B2GP-PLYP-D3(BJ)": 11.59}], "agreement": {"margin": 0.05, "all methods": {"on_each_member's_sign": {"agree": 3, "disagree": 0}, "on_each_pair's_order": {"agree": 1, "disagree": 0, "too_close_to_tell": 2}}, "PBE0-D3(BJ) against ωB97M-V": {"on_each_member's_sign": {"agree": 3, "disagree": 0}, "on_each_pair's_order": {"agree": 2, "disagree": 0, "too_close_to_tell": 1}, "mean_difference": -0.0233, "mean_absolute_difference_as_percent_of_the_mean_size": 0.3, "mean_absolute_difference_in_changes_between_members_as_percent_of_their_mean_size": 16.7}, "r²SCAN-D4 against ωB97M-V": {"on_each_member's_sign": {"agree": 3, "disagree": 0}, "on_each_pair's_order": {"agree": 1, "disagree": 0, "too_close_to_tell": 2}, "mean_difference": -0.0133, "mean_absolute_difference_as_percent_of_the_mean_size": 1.2, "mean_absolute_difference_in_changes_between_members_as_percent_of_their_mean_size": 88.9}, "B2GP-PLYP-D3(BJ) against ωB97M-V": {"on_each_member's_sign": {"agree": 3, "disagree": 0}, "on_each_pair's_order": {"agree": 2, "disagree": 0, "too_close_to_tell": 1}, "mean_difference": 0.187, "mean_absolute_difference_as_percent_of_the_mean_size": 1.6, "mean_absolute_difference_in_changes_between_members_as_percent_of_their_mean_size": 11.1}}}, {"quantity": "the threshold at 0 K of dissociative attachment, with the electron on what remains, in eV", "methods_and_checks": ["A threshold is the least energy that an electron has to bring for the parts at rest, with no barrier or resonance calculated, and a negative one means that the step gives out energy. Single points in PySCF, in a triple-zeta basis with diffuse functions (quadruple zeta for CCSD(T)), on ωB97X-D3(BJ) structures, with a shared spin–orbit shift and, unless the value is vertical, zero-point energy. A member may never have been made. Each ion has the lowest form that any start reached. Other isomers weren't searched for, and may lie lower. Thresholds of attachment aren't checked against measurements."], "members": [{"member": "e⁻ + IrCp(C4H6) → Ir(C4H6)⁻ + Cp (X = Cp)", "ωB97M-V": 4.48, "PBE0-D3(BJ)": 4.38, "r²SCAN-D4": 4.15, "B2GP-PLYP-D3(BJ)": 4.55}, {"member": "e⁻ + Ir(MeCp)(C4H6) → Ir(C4H6)⁻ + MeCp (X = MeCp, methylcyclopentadienyl)", "ωB97M-V": 4.48, "PBE0-D3(BJ)": 4.36, "r²SCAN-D4": 4.12, "B2GP-PLYP-D3(BJ)": 4.56}, {"member": "e⁻ + Ir(acac)(C4H6) → Ir(C4H6)⁻ + acac (X = acac, acetylacetonato)", "ωB97M-V": 4.13, "PBE0-D3(BJ)": 4.06, "r²SCAN-D4": 4.09, "B2GP-PLYP-D3(BJ)": 4.23}], "agreement": {"margin": 0.05, "all methods": {"on_each_member's_sign": {"agree": 3, "disagree": 0}, "on_each_pair's_order": {"agree": 1, "disagree": 0, "too_close_to_tell": 2}}, "PBE0-D3(BJ) against ωB97M-V": {"on_each_member's_sign": {"agree": 3, "disagree": 0}, "on_each_pair's_order": {"agree": 2, "disagree": 0, "too_close_to_tell": 1}, "mean_difference": -0.0967, "mean_absolute_difference_as_percent_of_the_mean_size": 2.2, "mean_absolute_difference_in_changes_between_members_as_percent_of_their_mean_size": 14.3}, "r²SCAN-D4 against ωB97M-V": {"on_each_member's_sign": {"agree": 3, "disagree": 0}, "on_each_pair's_order": {"agree": 1, "disagree": 0, "too_close_to_tell": 2}, "mean_difference": -0.243, "mean_absolute_difference_as_percent_of_the_mean_size": 5.6, "mean_absolute_difference_in_changes_between_members_as_percent_of_their_mean_size": 91.4}, "B2GP-PLYP-D3(BJ) against ωB97M-V": {"on_each_member's_sign": {"agree": 3, "disagree": 0}, "on_each_pair's_order": {"agree": 2, "disagree": 0, "too_close_to_tell": 1}, "mean_difference": 0.0833, "mean_absolute_difference_as_percent_of_the_mean_size": 1.9, "mean_absolute_difference_in_changes_between_members_as_percent_of_their_mean_size": 8.6}}}]}